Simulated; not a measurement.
{"formula": "PbSe", "space_group": "Fm-3m", "property": "a structure, formation energy and energy above competing phases from up to four learned potentials", "method": {"name": "a look by learned potentials, starting from the crystal as relaxed in r²SCAN+rVV10", "program": "UPET 0.3.1; MACE 0.3.16; ASE 3.30", "run_in": "the learned potential PET-MAD", "as_run": ["Learned potentials relaxed the crystal again, with its symmetry kept, so the structure and all values here come from their relaxations and not from DFT's. They give no moments and no gap. This is PET-MAD's structure."], "in_general": "Up to four learned potentials, and not DFT, relax the crystal, its elements and its likeliest competing phases: PET-MAD 1.6 and PET-OMATPES, which learned r²SCAN, and PET-OMat and MACE-MPA-0, which learned PBE. The first that suits it gives the values. None has dispersion or tells magnetic orders apart. For nine in ten dense, nonmagnetic crystals, volume was within 1% of r²SCAN's, and energy above competing phases within 25 meV per atom. ASE relaxes each structure, and our own scripts compare their energies. A gas is taken as a solid, with a fixed correction to r²SCAN's gas in the potentials that learned that functional."}, "notes": ["potential | learned from | space group | volume (Å³ per atom) | formation energy (eV per atom) | height above the lowest mixture (meV per atom) | height above the formula's lowest other listed structure (meV per atom)", "Fixed settings of the potentials' relaxations of a crystal and its competing phases, unless a run says otherwise: BFGS moves the atoms and the cell together, in steps of up to 0.15 Å, until the forces are under 0.003 eV/Å or ten energies in a row lie within 0.04 meV per atom. It stops after 300 steps, or fewer in a cell of over 20 atoms, and has then settled only if its energy moved by under 2 meV per atom in the last fifth of those steps."], "structure": {"cell": {"a": 6.14}, "sites": [["Pb", "4a", 0, 0, 0], ["Se", "4b", 0.5, 0.5, 0.5]], "relaxed_in": "r²SCAN+rVV10", "starting_structure": "a measured one from the Crystallography Open Database"}, "values": {"volume_in_a_learned_potential_at_its_own_relaxed_structure_in_Å³_per_atom": 29.57, "formation_energy_in_a_learned_potential_at_its_own_relaxed_structures_in_eV_per_atom": -0.685, "energy_above_competing_phases_in_a_learned_potential_at_its_own_relaxed_structures_in_meV_per_atom": -375}, "notes_on_the_results": {"notes": ["Learned potentials relaxed the crystal again, with its symmetry kept, so the structure and all values here come from their relaxations and not from DFT's. They give no moments and no gap. This is PET-MAD's structure.", "Relaxed PbSe: space group Fm-3m, 2 atoms in the primitive cell, 29.57 Å³ per atom, 8.03 g/cm³", "{\"group\": \"Fm-3m\", \"cell\": {\"a\": 6.185}, \"sites\": [[\"Pb\", \"4a\", 0, 0, 0], [\"Se\", \"4b\", 0.5, 0.5, 0.5]]}", "Neighbours: Pb has 6 Se at 3.09 Å [PbSe₆ octahedron]. Se has 6 Pb at 3.09 Å.", "PET-MAD | r²SCAN | Fm-3m | 29.57 | −0.685 | −375 | −34", "PET-OMATPES | r²SCAN | Fm-3m | 29.49 | −0.681 | −372 | −40", "PET-OMat | PBE | Fm-3m | 30.03 | −0.568 | −310 | −46", "MACE-MPA-0 | PBE | Fm-3m | 30.21 | −0.576 | −323 | −50", "Each potential's energies are on its own scale. It relaxed the elements too, and the listed phases that were likeliest to compete: one compound of another formula and one other structure of this formula. In PET-MAD the energy above these competing phases is −375 meV per atom, which is the height above the mixture.", "In each potential, the lowest mixture is 75% PbSe₂ (from the Materials Project, space group I4/mcm) and 25% elemental Pb (space group Fm-3m), by atoms. In each potential, the formula's lowest other listed structure is PbSe (from the Materials Project, space group Cmcm).", "Relaxing the crystal took 2 steps in PET-MAD, 2 steps in PET-OMATPES (from PET-MAD's result), 3 steps in PET-OMat and 3 steps in MACE-MPA-0."]}, "run_times": {"this_calculation": ["The learned potentials MACE-MPA-0, PET-MAD, PET-OMat and PET-OMATPES, relaxation in each, 8 runs: from 17 s (2 atoms) to 26 s (4 atoms) on 4 vCPUs (AMD EPYC), summing to 3.0 min."]}}